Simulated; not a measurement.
{"formula": "CoO", "space_group": "Fm-3m", "property": "the electronic and static permittivities, Born charges and optical vibrations at Γ", "method": {"name": "the dielectric response, starting from the crystal as relaxed in HSEsol", "program": "our DFT code", "run_in": "HSEsol", "as_run": ["Our DFT code calculated the response to a field and the vibrations at Γ by perturbation theory in HSEsol, for the relaxed crystal, in its magnetic order and averaged over that order's domains. The force constants come from a coarser k-mesh than usual, on which soft polar vibrations come out too soft."], "by_quantity": ["birefringence: HSEsol, of the electrons alone, at long wavelengths; in size", "refractive index: HSEsol, of the electrons alone, at long wavelengths"], "in_general": "Perturbation theory gives the electronic permittivity and, except in most magnets, the Born charges. Where it can't take the ground state's functional, another stands in. Harmonic vibrations give the ions' part. Against measurements, r²SCAN's electronic permittivity was typically 5% off (HSE06's 2%), at worst 31% high or 66% low, and the top frequency 3%. Across 120 crystals, r²SCAN's static permittivity was typically 4% off below 20, and 21% above. Our DFT code gives the electrons' response and force constants. A repeat uses VASP. Our own scripts take slopes where runs give only forces or Berry phases, impose symmetry and sum rules, find the modes, and apply Gonze and Lee's formulas."}, "notes": ["Our DFT code calculated the response to a field and the vibrations at Γ by perturbation theory in HSEsol, for the relaxed crystal, in its magnetic order and averaged over that order's domains. The force constants come from a coarser k-mesh than usual, on which soft polar vibrations come out too soft."], "values": {"electronic_permittivity": 5.09, "static_permittivity": 12.9, "refractive_index": 2.256, "birefringence": 0, "lowest_optical_vibration_at_Γ_in_cm⁻¹": 367, "highest_vibration_at_Γ_without_the_longitudinal_shift_in_cm⁻¹": 367, "highest_vibration_at_Γ_with_the_longitudinal_shift_in_cm⁻¹": 584}, "structure": {"cell": {"a": 4.202}, "sites": [["Co", "4a", 0, 0, 0], ["O", "4b", 0.5, 0.5, 0.5]], "relaxed_in": "HSEsol", "starting_structure": "a measured one from the Crystallography Open Database"}, "notes_on_the_results": {"notes": ["Electronic permittivity ε∞, with the ions held: 5.09. Well below the gap and above the vibrations, the mean gives a refractive index of 2.256.", "Born charges in e, as means over directions: Co +2.23, O −2.23.", "Static permittivity, with the ions free and the cell held: 12.9. The ions' part comes from the vibration at 367 cm⁻¹, whose kinetic energy is 79% O and 21% Co.", "Optical vibrations at Γ, without the longitudinal shift, in cm⁻¹: 367* (×3). Those marked * are infrared-active. With the field that a long polar wave brings, the highest frequency in any direction is 584 cm⁻¹."]}, "run_times": {"this_calculation": ["Our DFT code, HSEsol DFPT Γ-point phonons with their ground state (4 atoms, 500 k-points, spin-polarised): 18 min on 16 vCPUs (Intel Xeon).", "Our DFT code, HSEsol single point (4 atoms, 256 k-points, spin-polarised): 63 s on 16 vCPUs (Intel Xeon).", "Our DFT code, HSEsol DFPT permittivity and Born charges with their ground state (4 atoms, 256 k-points, 256-point k-mesh for the field's response in a reduced basis, 1,176-point k-mesh for the sum of the electric susceptibility, 48-point k-mesh for the exact exchange in that response, spin-polarised): 3.5 min on 16 vCPUs (Intel Xeon).", "Together these used 6.1 vCPU-hours."]}}